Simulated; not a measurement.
{"material": "amorphous B₅₀Si₅₀ oxide", "nominal_atomic_percent": {"B": 18.18, "O": 63.64, "Si": 18.18}, "how_its_cells_were_made": "The learned potential PET-MAD-S 1.6 cooled 6 melts of about 99 atoms (starting temperature 4300 to 4500 K) at 120 K/ps, with its pressure corrected to DFT's, to 45% of their starting temperature, and then to 300 K in a few ps. VASP, in r²SCAN+rVV10 without spin, then relaxed each glass's atoms and volume at 0 K. Springs kept the hot anions from pairing. So fast a quench leaves more disorder than a real glass has, and the composition may really crystallise or unmix.", "cell": "Number 2 of 6. One cell's values scatter about the glass's.", "atoms_in_the_cell": {"B": 18, "O": 63, "Si": 18}, "structure": {"method": "A learned potential's quench, last relaxed in r²SCAN+rVV10 by our DFT code.", "cubic_cell_side_angstrom": 11.214, "positions_angstrom": {"B": [[9.21, 1.24, 0.6], [2.08, 4.87, 3.03], [4.81, 8.46, 10.01], [6.62, 9.1, 0.48], [5.66, 2.72, 4.29], [7.29, 11.21, 1.6], [3.13, 6.9, 2.0], [0.78, 1.69, 5.01], [6.23, 0.96, 8.77], [5.14, 0.1, 6.93], [4.93, 6.21, 8.85], [10.56, 8.46, 3.3], [0.8, 3.19, 9.17], [7.08, 0.51, 3.99], [0.05, 2.46, 0.32], [6.56, 7.3, 7.21], [6.43, 8.15, 4.89], [1.8, 10.59, 8.4]], "O": [[9.39, 9.57, 6.37], [0.05, 8.44, 2.16], [1.18, 2.33, 1.05], [2.37, 7.58, 0.98], [2.7, 0.92, 2.63], [10.03, 8.21, 8.59], [10.07, 2.23, 0.95], [9.23, 3.22, 6.45], [1.05, 7.18, 5.91], [5.99, 6.38, 8.01], [2.95, 7.61, 3.31], [8.18, 1.02, 1.47], [2.05, 1.96, 5.46], [0.29, 3.08, 7.89], [2.03, 3.75, 9.36], [3.56, 3.07, 7.33], [0.48, 1.72, 3.68], [3.36, 7.83, 6.94], [9.66, 1.21, 8.12], [0.63, 10.09, 8.88], [1.32, 7.51, 8.55], [6.2, 3.78, 3.61], [6.97, 6.14, 3.01], [2.27, 3.51, 3.09], [4.95, 9.96, 7.13], [4.02, 9.9, 2.41], [10.43, 5.35, 5.68], [4.45, 2.93, 4.87], [7.63, 5.21, 5.51], [6.04, 8.57, 10.59], [2.37, 5.42, 7.32], [8.87, 4.19, 3.8], [6.27, 0.71, 7.43], [3.97, 9.53, 9.87], [2.51, 0.28, 9.16], [4.4, 7.26, 9.53], [10.46, 7.34, 4.07], [4.35, 4.98, 8.97], [3.56, 9.58, 4.97], [7.62, 8.67, 4.65], [3.77, 0.33, 0.35], [6.95, 8.26, 1.52], [4.17, 0.75, 6.27], [6.95, 10.42, 0.54], [8.39, 10.23, 8.75], [0.3, 8.4, 10.82], [2.24, 10.18, 7.18], [7.36, 1.34, 9.43], [6.35, 1.56, 4.42], [4.62, 6.97, 1.65], [5.06, 0.8, 9.44], [6.73, 11.05, 2.83], [2.8, 5.54, 2.14], [5.51, 8.19, 3.75], [1.15, 5.42, 3.89], [5.96, 7.52, 5.97], [9.44, 0.49, 10.69], [0.02, 2.79, 10.21], [9.89, 9.6, 3.71], [1.7, 10.13, 1.12], [8.08, 0.02, 4.79], [7.65, 7.99, 7.59], [11.01, 1.41, 5.91]], "Si": [[3.85, 11.15, 10.01], [0.22, 6.31, 4.83], [7.35, 4.84, 3.9], [2.0, 6.97, 7.2], [0.27, 8.54, 9.22], [3.01, 10.92, 1.63], [8.75, 0.51, 9.24], [8.87, 9.01, 7.81], [3.53, 2.21, 5.98], [1.64, 2.14, 2.6], [3.51, 9.39, 6.58], [9.12, 4.46, 5.43], [10.34, 2.24, 7.12], [6.01, 7.26, 2.34], [3.89, 8.84, 3.61], [3.08, 4.3, 8.26], [8.8, 9.78, 4.89], [1.14, 8.6, 0.97]]}}, "density": {"method": "The volume that VASP's r²SCAN+rVV10 gave after the learned potential's quench.", "known_error": "It was 4% from the measured density (root mean square) in 45 oxide glasses and dense films.", "g_per_cm3": 2.01}, "thermal_conductivity": {"method": "Calculated by the harmonic theory of Allen and Feldman, in r²SCAN+rVV10 without spin, by our plane-wave PAW DFT code. That relaxed the cell's atoms again at its volume, to 0.003 eV/Å, and found its force constants by perturbation theory, at 500 eV and Γ. They were interpolated to 4×4×4 wavevectors, with the long-ranged forces of the Born charges. A mode's diffusivity sums its couplings to the others by the heat flux, and we gave that sum's delta function a Gaussian's standard deviation of 1.8 meV, which is four spacings of the lower half of the modes. The modes have Bose–Einstein statistics, and the structure is frozen at every temperature. Anharmonicity, the long free paths of sound waves, any electrons' heat and a film's interfaces are left out.", "known_error": "It usually reads low, and it failed its check on films. For about 55 bulk oxide glasses at room temperature, it gave a median 0.8 of the measured value, and 0.65 to 1.1 for eight in ten. About a quarter of those were measured as diffusivities, which we multiplied by our own heat capacities. For 19 oxide and nitride films the median was 0.8 too, but that range was 0.5 to 1.6, and it predicted the changes between one laboratory's films no better than assuming none. In–Zn and In–Ga–Zn oxides read 0.45 to 0.75, and no oxide of Hf or Zr could be checked. Other temperatures are nearly unchecked, and the cold values can be much lower still, as Si₃N₄'s was at 100 K.", "at_300_k_w_per_m_k": 0.78, "along_x_y_and_z_at_300_k_w_per_m_k": [0.838, 0.687, 0.814], "by_temperature_w_per_m_k": {"100 K": 0.386, "150 K": 0.53, "200 K": 0.635, "250 K": 0.716, "300 K": 0.78, "400 K": 0.874, "500 K": 0.939, "600 K": 0.986}}, "dielectric_response": {"method": "Perturbation theory in r²SCAN+rVV10 by our DFT code, on a shifted 2×2×2 mesh, with the ions' part from the harmonic modes at Γ. One soft mode can dominate that part in a cell.", "known_error": "These weren't themselves checked against measurements. In 356 oxide cells both constants were a median 2% above those of a method in VASP, whose static constant erred by about 25% against measured oxides. That one was 1.6 to 1.8 times too high for five of nine films with much La or Zr, and only 0.4 to 0.6 of the four highest measured constants, those of Nb₂O₅, SrTa₂O₆, LaLuO₃ and a bismuth borate.", "electronic_dielectric_constant": 2.11, "static_dielectric_constant": 3.57, "mean_born_charges_e": {"B": 2.28, "O": -1.57, "Si": 3.22}}, "run_times": ["r²SCAN+rVV10 relaxation, perturbation theory with a field and Allen–Feldman sums in our DFT code (99 atoms): 534 s on 16 vCPUs (AMD EPYC)."]}